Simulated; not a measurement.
{"formula": "Zr2FePdSb2", "space_group": "I-42d", "property": "effective masses", "method": {"name": "r²SCAN without spin–orbit coupling or phonons, as the bare bands' conductivity masses, averaged over each edge's carriers at 300 K", "program": "The DFT code and BoltzTraP2 26.3.1", "known_error": "We have no test on the edges of a gap that may lie between d levels, whose masses depend strongly on the functional."}, "notes": ["A carrier's mass is the harmonic mean over directions.", "The distance to the next band is the least at one k-point, among the states within 0.1 eV of the edge.", "Spin–orbit coupling on its heavy atoms can change the masses markedly.", "Spin–orbit coupling splits a degenerate valence top, and can make the holes' density-of-states mass lighter.", "Coordinates of k are in the reciprocal axes of the conventional cell."], "caution": "The crystal's structure or ground state is in some doubt; see the notes after the results.", "structure": {"cell": {"a": 6.241, "c": 12.358}, "sites": [["Zr", "8d", 0.2376, 0.25, 0.125], ["Fe", "4a", 0, 0, 0], ["Pd", "4b", 0, 0, 0.5], ["Sb", "8d", 0.7644, 0.25, 0.125]], "relaxed_in": "r²SCAN", "starting_structure": "a calculated one from the Open Quantum Materials Database"}, "values": {"electron_mass_mₑ": 1.1, "electron_masses_by_direction_mₑ": {"in the ab plane": 1.0, "along c": 1.4}, "electron_density_of_states_mass_mₑ": 1.6, "effective_density_of_conduction_states_at_300_K_per_cm3": 5.2e+19, "conduction_bottom_at": "near k = (0, 0, 0.77)", "distance_to_the_next_conduction_band_eV": 0.0, "hole_mass_mₑ": 1.8, "hole_masses_by_direction_mₑ": {"in the ab plane": 1.3, "along c": 9.2}, "hole_density_of_states_mass_mₑ": 5.3, "effective_density_of_valence_states_at_300_K_per_cm3": 3.1e+20, "valence_top_at": "zone-boundary point k = (0.5, 0.5, 0)", "distance_to_the_next_valence_band_eV": 0.0}, "ground_state": {"method": "r²SCAN", "program": "dft", "energy_above_hull_meV_per_atom": 0, "magnetic_order": "none"}, "notes_on_the_results": {"notes": ["Two bands meet at the valence top.", "The remaining notes are on the crystal's structure and ground state.", "Without spin–orbit coupling, a narrow gap in r²SCAN of a compound of Sb, Te, Hg or Tl can be too wide as well as too narrow."]}, "run_times": {"this_property": ["r²SCAN single point with band energies, 2 runs (12 atoms, 5×5×5 k-mesh): 23 s (bands at 18 k-points) and 26 s (bands at 30 k-points) on 4 vCPUs (AMD EPYC).", "r²SCAN single point with band energies, 4 runs (12 atoms, 5×5×5 k-mesh): from 24 s (bands at 190 k-points) to 31 s (bands at 320 k-points) on 16 vCPUs (AMD EPYC), summing to 1.8 min.", "BoltzTraP2, band interpolation and Boltzmann transport (12 atoms, 8 bands, 448 irreducible k-points): 14 s on 4 vCPUs (Intel Xeon).", "Together these used 33 vCPU-minutes."]}}